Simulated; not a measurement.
{"formula": "Ti2Ge", "space_group": "I4/mcm", "property": "orbital make-up of the electronic states", "method": {"name": "r²SCAN, with Löwdin's projections of the states", "program": "our DFT code", "known_error": "In our tests on 61 crystals, our DFT code and VASP agreed within 0.05 eV on a centre and 1 point on a share nine times in ten, but another choice of orbitals often changes a share by 10 to 60% of itself, and typically moves a centre by 0.1 eV, or by 0.3 for an early metal's d and 0.7 for a metal's p."}, "notes": ["Our DFT code projects the states on free atoms' orbitals, made orthogonal by Löwdin's method, and our own script averages over energy, so counts and shares are approximate.", "A shell's centre is the mean energy of the middle 80% of its filled states, over all its element's atoms, and its marks are the means around their 10% and 90% points. Its count includes its share of the bonds, so a formally empty shell has one too.", "Energies are from the Fermi level, and states are counted down to −17 eV. A shell may have gaps between its marks, so its centre is a mean and needn't be a level. Weight in a distant band can pull a mark far out, and the centre too.", "Densities of states are of both spins, and are converged to about 5%, except beside narrow peaks and in dips. Those at the Fermi level are averaged over about 0.1 eV, so beside a steep edge they take in its tail.", "The rest of the states lies in shells that aren't named, such as most elements' outer s, or in no orbital, as between the atoms. Most metals' empty p shells aren't projected on, so their neighbours' counts and shares take in part of that weight."], "structure": {"cell": {"a": 6.184, "c": 5.064}, "sites": [["Ti", "8h", 0.1517, 0.6517, 0], ["Ge", "4a", 0, 0, 0.25]], "relaxed_in": "r²SCAN", "starting_structure": "a calculated one from the Alexandria database"}, "values": {"filled_shells": {"Ti 3d": {"electrons_per_atom": 2.9, "centre_eV": -1.24, "lower_mark_eV": -3.8, "upper_mark_eV": -0.4}, "Ge 4s": {"electrons_per_atom": 1.3, "centre_eV": -9.2, "lower_mark_eV": -11.4, "upper_mark_eV": -4.3}, "Ge 4p": {"electrons_per_atom": 3.2, "centre_eV": -3.36, "lower_mark_eV": -7.2, "upper_mark_eV": -1.4}}, "states_at_the_fermi_level_per_eV_per_atom": 0.43, "mean_states_per_eV_per_atom_in_ranges_from_the_fermi_level": {"−1.5 to 0 eV": 1.09, "−0.3 to 0 eV": 0.51, "0 to 0.3 eV": 0.42, "0 to 1.5 eV": 0.79}, "shares_at_the_fermi_level_percent": {"Ti 3d": 88, "Ge 4p": 6, "Ge 4s": 1, "the rest": 6}, "states_at_the_fermi_level_per_eV_per_atom_of_its_element": {"Ti 3d": 0.57, "Ge 4s": 0.009, "Ge 4p": 0.074}}, "ground_state": {"method": "r²SCAN", "program": "our DFT code", "energy_above_hull_meV_per_atom": 60, "magnetic_order": "none"}, "notes_on_the_results": {"notes": ["Within 1.5 eV of the Fermi level the density of states, per eV and atom and averaged over about 0.1 eV, is highest (1.97) at −0.80 eV. It stays above half of that from −1.23 to −0.43 eV. Within 1.5 eV of the Fermi level it is lowest (0.38) at +0.15 eV.", "The remaining notes are on the crystal's structure and ground state.", "The crystal lies 60 meV per atom above another structure of this formula, one from Alexandria in space group P-62m."]}, "run_times": {"this_property": ["Our DFT code, r²SCAN single point with density of states (6 atoms, 9×9×9 k-mesh, 17×17×17 k-mesh for the density of states): 10 s on 16 vCPUs (AMD EPYC)."]}}